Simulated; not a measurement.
{"formula": "La4NiIr3", "space_group": "Pmm2", "property": "plasma frequency and Fermi velocity", "method": {"name": "r²SCAN", "program": "The DFT code and BoltzTraP2 26.3.1", "known_error": "In our tests on 28 metals, its plasma frequencies missed the measured ones by 13% in the median and were mostly too high, most of all in the magnets Fe and FeSn, at 1.7 and 2.6 times the measured."}, "notes": ["BoltzTraP2 interpolated the bands from 480 irreducible k-points. The sums over the Fermi surface are at 300 K, without spin–orbit coupling. The plasma frequency is Drude's, unscreened. All electrons are taken to have one mean free path λ, which isn't calculated. Correlations that make electrons heavier are left out."], "structure": {"cell": {"a": 4.031, "b": 4.217, "c": 11.208}, "sites": [["La", "1a", 0, 0, 0], ["La", "1b", 0, 0.5, 0.2738], ["La", "1c", 0.5, 0, 0.4931], ["La", "1d", 0.5, 0.5, 0.7746], ["Ni", "1a", 0, 0, 0.7029], ["Ir", "1b", 0, 0.5, 0.566], ["Ir", "1c", 0.5, 0, 0.2247], ["Ir", "1d", 0.5, 0.5, 0.0411]], "relaxed_in": "r²SCAN", "starting_structure": "a calculated one from the Alexandria database"}, "values": {"plasma_frequency_eV": 3.44, "rms_fermi_velocity_1e5_m_per_s": 4.95, "resistivity_times_mean_free_path_1e-16_ohm_m2": 21.4, "lowest_plasma_frequency_eV": 3.14, "highest_plasma_frequency_eV": 3.71, "resistivity_times_mean_free_path_along_best_axis_1e-16_ohm_m2": 18.6, "resistivity_times_mean_free_path_along_worst_axis_1e-16_ohm_m2": 24.5}, "ground_state": {"method": "r²SCAN", "program": "dft", "energy_above_hull_meV_per_atom": 28, "magnetic_order": "none"}, "notes_on_the_results": {"notes": ["The plasma frequency is 3.71 eV along b, 3.44 along a and 3.14 along c, with a root mean square of 3.44. On their own k-mesh, these sums have 0.44 states per eV and atom at the Fermi level.", "The resistivity times λ is 18.6 × 10⁻¹⁶ Ω m² along b, 21.9 along a and 24.5 along c, with a harmonic mean of 21.4."]}, "run_times": {"this_property": ["r²SCAN single point with band energies (8 atoms, 240 k-points, bands at 82 k-points): 43 s on 4 vCPUs (AMD EPYC).", "r²SCAN single point with band energies, 4 runs (8 atoms, 240 k-points): from 22 s (bands at 198 k-points) to 57 s (bands at 320 k-points) on 16 vCPUs (AMD EPYC), summing to 2.7 min.", "BoltzTraP2, band interpolation and Boltzmann transport, 3 runs (8 atoms): from 5 s (7 bands, 82 irreducible k-points) to 5 s (7 bands, 480 irreducible k-points) on 4 vCPUs (AMD EPYC), summing to 15 s.", "Together these used 47 vCPU-minutes."]}}